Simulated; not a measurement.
{"formula": "Cd8Te7Se", "space_group": "F-43m", "property": "vacancy", "of": {"defect": "Se vacancy", "charge": 0}, "method": {"name": "r²SCAN+rVV10 supercell, relaxed in a fixed cell", "program": "dft", "known_error": "In 25 pure metals the vacancy's energy was 0.3 eV from the measured one on average and up to 1.1 eV off, and five vacancies other than O's in compounds with a gap were 0.2 to 1.1 eV too low; no alloy or metallic compound was checked, and of magnetic compounds only two oxides, whose O vacancies were 0.3 and 0.9 eV too high."}, "notes": ["It is in a supercell of 64 atoms that repeats every 12.9 Å.", "In the compound the chemical potential of Se is at most its element's, and wherever it is lower, the vacancy costs less by as much.", "Only the neutral defect was calculated, though in a crystal with a gap a charged one may cost less.", "The values leave out spin–orbit coupling.", "The remaining notes are on the crystal's structure and ground state.", "Without spin–orbit coupling, a narrow gap in r²SCAN+rVV10 of a compound of Sb, Te, Hg or Tl can be too wide as well as too narrow.", "With spin–orbit coupling a gap in r²SCAN+rVV10 is usually too narrow, so it needn't be nearer the real one than the gap without."], "caution": "The crystal's structure or ground state is in some doubt; see the notes after the results.", "values": {"formation_energy_with_its_atom_put_in_its_element_eV": 3.24, "the_same_with_no_atom_moved_eV": 3.92, "element_as": "trigonal Se (space group P3_121)", "change_of_net_moment_muB": 0.0}, "structure": {"cell": {"a": 12.931}, "sites": [["Cd", "16e", 0.1254, 0.1254, 0.1254], ["Cd", "16e", 0.6201, 0.6201, 0.6201], ["Te", "4a", 0, 0, 0], ["Te", "24g", 0.5011, 0.25, 0.25], ["Se", "4b", 0.5, 0.5, 0.5]], "relaxed_in": "r²SCAN+rVV10", "starting_structure": "an ordered model of a disordered alloy, made by putting other elements into a structure from the Materials Project or the Crystallography Open Database and relaxing it with the learned potential PET-OMat"}, "ground_state": {"method": "r²SCAN+rVV10", "program": "dft", "energy_above_hull_meV_per_atom": 7, "magnetic_order": "none"}, "notes_on_the_results": {"notes": ["Relaxing moves the nearest atoms: 4 Cd by between 0.65 Å inwards and 0.88 Å outwards. The distances that shorten by 0.4 Å or more, to under 3.6 Å, are 3 Cd–Cd from 4.39 to 3.17 Å.", "The crystal's gap in r²SCAN+rVV10 is 0.98 eV, and the vacancy leaves no level deep in it, and no free electrons or holes. Its filled levels lie in the valence band or near it, so any electrons that it frees lie that low, which doesn't rule out a deep donor.", "A learned potential (PET-OMat) gave DFT its first guess. It also pushed the atoms around this vacancy to look for other minima, and the lowest that it reached in that way led DFT to the form that counts. Such a search can miss a still lower one. Also relaxed: the same site from its first guess, 0.29 eV higher (its largest move is Cd's 0.49 Å and its shortest new contact is Cd–Cd at 3.59 Å).", "The remaining notes are on the crystal's structure and ground state.", "The ground state's band edges weren't searched for again with spin–orbit coupling, so its gap with that may be too wide."]}, "run_times": {"this_property": ["The learned potential PET-OMat, relaxations of a supercell with a vacancy (63 atoms, 1 defect position): 41 s on 16 vCPUs (Intel Xeon).", "r²SCAN+rVV10 relaxation in a fixed cell, 4 runs (4 k-points): from 40 s (63 atoms, 5 steps) to 55 s (64 atoms, 5 steps) on 16 vCPUs (AMD EPYC), summing to 3.2 min.", "r²SCAN+rVV10 single point, 7 runs (63 atoms): from 34 s (4 k-points, spin-polarised) to 2.0 min (3×3×3 k-mesh) on 16 vCPUs (AMD EPYC), summing to 6.1 min.", "r²SCAN+rVV10 single point, 3 runs: from 11 s (16 atoms, 16 k-points) to 74 s (63 atoms, 4 k-points) on 4 vCPUs (AMD EPYC), summing to 1.8 min.", "Together these used 2.8 vCPU-hours.", "Its runs, timed or not, include those on the perfect crystal, but not any shared ones behind its element's energy."]}}